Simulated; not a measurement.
{"formula": "Tl6TaCl12", "space_group": "R-3", "property": "magnetic ground state among collinear orders", "method": {"name": "r²SCAN+rVV10", "program": "dft", "known_error": "On oxides and halides that come out as metals without a U in our tests, it told rightly whether a magnet has a net moment or is an antiferromagnet in 25 of 44, and gave moments to 32 of 38 that have no magnetic order. Its competing phases and elements may have used any of our builds. Put on one zero, their energies agreed within 0.13 meV per atom in nine of ten, but about one magnetic run in fifty ended in another state."}, "notes": ["The moments are spins alone, and a site's is that within a sphere whose radius is about 0.4 of its atom's shortest bond.", "A label such as Cl1 counts that element's sites, in the structure's order.", "The values with spin–orbit coupling rest on a further run, with no atom moved and the spins started along c. All the others leave it out.", "Without a U, r²SCAN+rVV10 can turn an insulating oxide or halide with moments into a metal.", "r²SCAN+rVV10 can give a metal moments that are too large, or that the real one lacks, and can choose the wrong order."], "caution": "Some of these results are doubtful; see the notes after them.", "structure": {"cell": {"a": 12.945, "c": 11.967}, "sites": [["Tl", "18f", 0.044, 0.2691, 0.6191], ["Ta", "3a", 0, 0, 0], ["Cl", "18f", 0.0355, 0.2045, 0.377], ["Cl", "18f", 0.0677, 0.1714, 0.8868]], "relaxed_in": "r²SCAN+rVV10", "starting_structure": "a calculated one from the Alexandria database"}, "values": {"magnetic_order": "ferromagnetic", "kind_of_order_is_decided_in_this_method": false, "net_moment_μB_per_formula_unit": 0.78, "magnetisation_T": 0.016, "site_moments_μB": {"Tl": 0.03, "Cl1": 0.07}, "spin_polarisation_at_fermi_level_percent": -45, "with_spin_orbit": {"net_spin_moment_μB_per_formula_unit": 0.72}, "without_it_on_the_same_k_points": {"net_spin_moment_μB_per_formula_unit": 0.74}, "list_of_orders": [{"order": "parallel spins", "energy_meV_per_magnetic_atom": 0}, {"order": "no moments", "energy_meV_per_magnetic_atom": 0.7}]}, "ground_state": {"method": "r²SCAN+rVV10", "program": "dft", "energy_above_hull_meV_per_atom": 106}, "notes_on_the_results": {"notes": ["By their coarse meshes of k-points, the list's energies can be several meV off.", "The polarisation is averaged over about 0.1 eV, and is negative since it favours the minority spin.", "The crystal's relaxation moved far from the starting structure.", "The magnetic order is undecided, since no order with opposed spins was tried. The values are for parallel spins.", "This is the lowest state found from two collinear starts. The list's distances and energies, per magnetic atom, are from rougher runs with fewer k-points, on the structure relaxed from parallel spins. With the full k-points, and relaxed only where that promised a gain, the best other state lies 0.5 meV per magnetic atom higher. The atoms that count as magnetic here are half of the Cl.", "The ground state's Fermi level lies about 0.2 eV below a gap of about 1.7 eV, with 1 hole between them for every 19 atoms. The majority spin has a gap of 1.78 eV, with the Fermi level within 0.05 eV of its lower edge."]}}